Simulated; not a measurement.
{"formula": "La2YAl", "space_group": "P4mm", "property": "Bader charges", "method": {"name": "r²SCAN, with Bader's analysis of the density", "program": "our DFT code", "known_error": "In our tests on over 100 crystals, our DFT code's and VASP's mean charges of an element differed by 0.01 e in the median, and by about 0.3 e at most, in perchlorates, where our DFT code's match a calculation with all the electrons."}, "notes": ["Sites are numbered by element in the order of the structure's list, and are given only where an element's atoms differ by 0.05 e or more.", "A Bader charge is not an oxidation state: in a salt it's usually smaller, and in an alloy it also counts how the atoms share the space.", "Our own script averages the atoms' charges, and gives any maximum of the density on a bond between two like atoms of a non-metal or metalloid to those atoms.", "Electrons between the atoms, as in an electride, count as an atom's unless the density has a maximum there.", "The remaining notes are on the crystal's structure and ground state.", "r²SCAN can give a metal moments that are too large, or that the real one lacks, and can choose the wrong order."], "structure": {"cell": {"a": 3.747, "c": 8.925}, "sites": [["La", "1a", 0, 0, 0], ["La", "1b", 0.5, 0.5, 0.3014], ["Y", "1a", 0, 0, 0.5853], ["Al", "1b", 0.5, 0.5, 0.775]], "relaxed_in": "r²SCAN", "starting_structure": "a calculated one from the Alexandria database"}, "values": {"mean_charges_e": {"La": 0.29, "Y": 0.95, "Al": -1.54}, "charges_of_unlike_sites_e": {"La1": 0.67, "La2": -0.08}, "mean_basin_volumes_Å3": {"La": 34.1, "Y": 23.4, "Al": 33.6}}, "ground_state": {"method": "r²SCAN", "program": "our DFT code", "energy_above_hull_meV_per_atom": 48, "magnetic_order": "antiferromagnetic"}, "run_times": {"this_property": ["Our DFT code, r²SCAN single point with Bader charges (8 atoms, 900 k-points, spin-polarised): 97 s on 16 vCPUs (AMD EPYC)."]}}